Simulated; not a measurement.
{"formula": "Cd4TeS3", "space_group": "R3m", "property": "Seebeck coefficient against doping and temperature", "of": {"carriers": "electrons"}, "method": {"name": "Boltzmann equation at a constant relaxation time, on r²SCAN's bands with spin–orbit coupling and without rVV10", "program": "The DFT code and BoltzTraP2 26.3.1", "known_error": "In our tests on six undoped semimetals at 300 K, it had the wrong sign in four, and missed the measured coefficients by 9 to 177 μV/K. In later tests with the DFT code on ScAs and WSi₂, whose bands overlap by over 1 eV, it had the right signs, and missed their small coefficients by up to 7 μV/K. In our tests on 18 doped crystals with gaps under 1 eV in r²SCAN, it missed 76 measured coefficients by 24 μV/K in the median, and nine in ten by under 100. Our checks add no k-points between the lines that a note describes, so a value can occasionally be off by several times what they show, above all where many bands cross near an edge, as in a supercell."}, "notes": ["The undoped values hang on the gap, and the coefficient above all on the assumption that electrons and holes have the same relaxation time.", "Each mass is that of one parabolic band with as many electrons and the same conductivity or Seebeck coefficient. Those are of the electrons alone, and count the undoped crystal's own among them.", "The values without an axis are for grains of all orientations side by side.", "While one sign of carrier conducts, the coefficient depends on how the relaxation time changes with energy, and not on its length. The second set of values has scattering in proportion to the density of states, which in doped crystals missed measurements by more, nearly always falling short, and sometimes had the wrong sign.", "Doping only moves the Fermi level in the static crystal's bands, which is crude at 10²¹ per cm³. Phonon drag and polarons are left out, and whether the crystal can be so doped or so heated isn't calculated.", "The remaining notes are on the crystal's structure and ground state.", "With spin–orbit coupling a gap in r²SCAN+rVV10 is usually too narrow, so it needn't be nearer the real one than the gap without."], "caution": "Some of these results are doubtful; see the notes after them.", "values": {"net_doping_per_cm3": [1e+18, 1e+19, 1e+20, 1e+21], "seebeck_coefficient_microvolt_per_K": {"300 K": [-62, -85, -27, null], "600 K": [-52, -103, -53, null], "900 K": [-60, -90, -77, null]}, "seebeck_coefficient_with_scattering_by_density_of_states_microvolt_per_K": {"300 K": [-80, -41, -8, null], "600 K": [-85, -72, -17, null], "900 K": [-86, -80, -27, null]}, "seebeck_coefficient_by_axis_microvolt_per_K": {"a": {"300 K": [-28, -81, -27, null], "600 K": [-11, -83, -54, null], "900 K": [-19, -60, -78, null]}, "c": {"300 K": [-176, -94, -27, null], "600 K": [-187, -150, -52, null], "900 K": [-189, -169, -74, null]}}, "conductivity_over_relaxation_time_1e18_per_ohm_m_s": {"300 K": [0.54, 1.7, 11, null], "600 K": [1.5, 2.0, 11, null], "900 K": [2.6, 3.0, 11, null]}, "conductivity_over_relaxation_time_by_axis_1e18_per_ohm_m_s": {"a": {"300 K": [0.62, 1.7, 11, null], "600 K": [1.7, 2.1, 11, null], "900 K": [3.0, 3.3, 11, null]}, "c": {"300 K": [0.37, 1.6, 11, null], "600 K": [1.0, 1.8, 11, null], "900 K": [1.9, 2.5, 11, null]}}, "undoped_seebeck_coefficient_microvolt_per_K": {"300 K": -25, "600 K": -42, "900 K": -55}, "undoped_seebeck_coefficient_with_scattering_by_density_of_states_microvolt_per_K": {"300 K": -85, "600 K": -86, "900 K": -86}, "undoped_seebeck_coefficient_by_axis_microvolt_per_K": {"a": {"300 K": 15, "600 K": 0, "900 K": -14}, "c": {"300 K": -190, "600 K": -191, "900 K": -191}}, "undoped_conductivity_over_relaxation_time_1e18_per_ohm_m_s": {"300 K": 0.49, "600 K": 1.4, "900 K": 2.6}, "undoped_conductivity_over_relaxation_time_by_axis_1e18_per_ohm_m_s": {"a": {"300 K": 0.6, "600 K": 1.7, "900 K": 3.0}, "c": {"300 K": 0.29, "600 K": 0.97, "900 K": 1.8}}, "undoped_carriers_of_each_sign_per_cm3": {"300 K": 1.7e+18, "600 K": 6.4e+18, "900 K": 1.3e+19}, "fermi_level_above_the_conduction_band_bottom_eV": {"300 K": [0.05, 0.13, 0.43, null], "600 K": [0.07, 0.12, 0.42, null], "900 K": [0.09, 0.13, 0.41, null]}, "conductivity_mass_in_electron_masses": {"300 K": [0.14, 0.17, 0.25, null], "600 K": [0.18, 0.18, 0.25, null], "900 K": [0.2, 0.21, 0.26, null]}, "seebeck_mass_in_electron_masses": {"300 K": [0.12, 0.14, 0.19, null], "600 K": [0.15, 0.15, 0.19, null], "900 K": [0.16, 0.17, 0.19, null]}, "highest_power_factor_over_relaxation_time_1e10_W_per_m_K2_s": {"300 K": 1.2, "600 K": 3.6, "900 K": 6.6}, "doping_at_that_power_factor_per_cm3": {"300 K": 1e+19, "600 K": 4e+19, "900 K": 7e+19}, "seebeck_coefficient_at_that_power_factor_microvolt_per_K": {"300 K": -81, "600 K": -86, "900 K": -89}, "with_a_coefficient_of_at_least_100_microvolt_per_K": {"highest_power_factor_over_relaxation_time_1e10_W_per_m_K2_s": {"300 K": 1.1, "600 K": 3.4, "900 K": 6.4}, "doping_at_that_power_factor_per_cm3": {"300 K": 6e+18, "600 K": 2e+19, "900 K": 5e+19}, "seebeck_coefficient_at_that_power_factor_microvolt_per_K": {"300 K": -101, "600 K": -100, "900 K": -101}}, "gap_of_these_bands_eV": 0.02}, "structure": {"cell": {"a": 4.249, "c": 41.767}, "sites": [["Cd", "3a", 0, 0, 0], ["Cd", "3a", 0, 0, 0.2364], ["Cd", "3a", 0, 0, 0.4906], ["Cd", "3a", 0, 0, 0.745], ["Te", "3a", 0, 0, 0.3038], ["S", "3a", 0, 0, 0.0603], ["S", "3a", 0, 0, 0.5514], ["S", "3a", 0, 0, 0.8058]], "relaxed_in": "r²SCAN+rVV10", "starting_structure": "a calculated one from the Alexandria database"}, "ground_state": {"method": "r²SCAN+rVV10", "program": "dft", "energy_above_hull_meV_per_atom": 39, "magnetic_order": "none"}, "notes_on_the_results": {"notes": ["The undoped crystal's own electrons and holes change the coefficient by 10 μV/K or more up to 10¹⁸ per cm³ at 300 K, up to 10¹⁹ at 600 K and up to 10¹⁹ at 900 K, and the second set's often at heavier doping and lower temperature too. Those values hang on the gap, and on giving electrons and holes the same relaxation time. r²SCAN usually makes a gap too narrow. HSE06 gives these bands a gap of 0.37 eV.", "The bands have a gap of 0.02 eV, against a gap of 0.26 eV without spin–orbit coupling. A narrow gap or an overlap can change much with the method, and these results with it.", "The sums count the calculated bands' states within 1.2 eV of the band edges, with BoltzTraP2's limit on the Fermi function's argument (fd._FD_XMAX) set to 60. For the second set, our script finds the mean squared velocity at each energy in bins of 0.005 meV, on up to eight randomly shifted k-meshes.", "BoltzTraP2 interpolated the bands from 312 k-points that symmetry leaves distinct, and misses further points near the edges by about 1 meV. The crystal's lattice planes lie up to 13.9 Å apart, so each k-point near a band edge was put on a line of 16 across the zone, at right angles to those planes. As a check, the sums were repeated with lines of half as many, and with a Fourier series that is smoother from one line to the next, and on a coarser mesh of the interpolated bands, each time with other random shifts. That changes the given tables of Seebeck coefficients and conductivities by 2% or less, with a coefficient's size taken as at least 86 μV/K and at most 500.", "A null Seebeck coefficient at one doping is where the Fermi level would lie over 0.5 eV beyond the gap, which wasn't calculated.", "The highest power factor is sought among the dopings of 10¹⁷ to 10²¹ per cm³ that give the coefficient the carriers' own sign, and leave the Fermi level within 0.5 eV of the gap. At 300, 600 and 900 K its coefficient is under 100 μV/K in size, so the carriers' own conduction of heat would leave a poor thermoelectric.", "The remaining notes are on the crystal's structure and ground state.", "In r²SCAN+rVV10, a gap as narrow as this crystal's is often half the real one, or less."]}, "run_times": {"this_property": ["r²SCAN single point, 2 runs (8 atoms): 4 s (49 k-points) and 18 s (196 k-points) on 4 vCPUs (Intel Xeon).", "r²SCAN single point with band energies, 2 runs (8 atoms, 121 k-points): 5 s (bands at 3 k-points) and 46 s (bands at 88 k-points) on 4 vCPUs.", "r²SCAN+SOC single point with band energies, 4 runs (8 atoms, 100 k-points): from 11 s (bands at 3 k-points) to 20 s (bands at 36 k-points) on 16 vCPUs (AMD EPYC), summing to 59 s.", "r²SCAN+SOC single point with band energies, 2 runs (8 atoms, 100 k-points, bands at 126 k-points): 3.4 to 5.2 min each on 4 vCPUs (Intel Xeon).", "BoltzTraP2, band interpolation and Boltzmann transport, 4 runs (8 atoms, 8 bands): from 16 s to 35 s (both of those: 312 irreducible k-points) on 4 vCPUs (AMD EPYC), summing to 88 s.", "Together these used 61 vCPU-minutes."]}}